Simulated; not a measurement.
{"formula": "Sr3LaSi8", "space_group": "P-4m2", "property": "relaxed structure and formation energy", "method": {"name": "r²SCAN", "program": "dft", "known_error": "On alloys and other crystals with few anions or none in our tests, it missed measured formation enthalpies by 0.05 eV per atom and volumes by 1.5% on average. Its competing phases and elements may have used one too. Put on one zero, their energies agreed within 0.13 meV per atom in nine of ten, but about one magnetic run in fifty ended in another state."}, "notes": ["A learned potential took the relaxation's first steps, and DFT finished it. No distortion of lower symmetry was looked for, except any that an order of spins or orbitals brings, so the crystal may be unstable against one.", "The hull is built from a list of measured and predicted phases of these elements, in the same method. Most of those were relaxed by a learned potential and then loosely by DFT, which in a few left the potential's cell as it was.", "The states at the Fermi level are averaged over about 0.1 eV.", "A label such as Sr1 counts that element's sites, in the structure's order.", "The formation energy is relative to fcc Sr (ferromagnetic in r²SCAN, unlike the real metal; the moments lower that metal by about 8 meV per Sr atom), double hcp La and diamond Si.", "Our list of phases has no other structure of this formula, so none was compared."], "values": {"formation_energy_eV_per_atom": -0.495, "energy_above_hull_meV_per_atom": 3, "cohesive_energy_eV_per_atom": 4.38, "band_gap_eV": 0.0, "states_at_fermi_level_per_eV_per_atom": 0.26, "unenhanced_sommerfeld_coefficient_mJ_per_K2_per_mol_of_atoms": 0.62, "density_g_per_cm3": 3.84, "volume_Å3_per_atom": 22.59, "magnetic_order": "none", "dimensions_of_bonding": 3, "is_polar": false, "nearest_neighbours_Å": {"Si–Si": 2.29, "La–Si": 3.16, "Sr–Si": 3.17}, "neighbours": {"Sr1 and Sr2": "12 Si at 3.17 to 3.36 Å", "La": "12 Si (4 at 3.16 and 8 at 3.35 Å)", "Si1": "3 Si (1 at 2.29 and 2 at 2.48 Å), 2 Sr at 3.19 Å and 4 La at 3.35 Å", "Si2 and Si4": "3 Si at 2.32 to 2.49 Å and 6 Sr at 3.17 to 3.35 Å", "Si3": "3 Si (1 at 2.34 and 2 at 2.48 Å), 2 La at 3.16 Å and 4 Sr at 3.36 Å"}, "lowest_mixture_of_other_formulas": [{"formula": "SrSi2", "space_group": "P4_132", "share_of_atoms": 0.5, "formation_energy_eV_per_atom": -0.424, "structure_is_from": "the Materials Project"}, {"formula": "SrLaSi4", "space_group": "I-4m2", "share_of_atoms": 0.5, "formation_energy_eV_per_atom": -0.573, "structure_is_from": "OQMD"}], "energy_above_that_mixture_meV_per_atom": 3}, "structure": {"cell": {"a": 4.447, "c": 13.705}, "sites": [["Sr", "1a", 0, 0, 0], ["Sr", "2g", 0, 0.5, 0.2492], ["La", "1c", 0.5, 0.5, 0.5], ["Si", "2e", 0, 0, 0.4163], ["Si", "2f", 0.5, 0.5, 0.0847], ["Si", "2g", 0, 0.5, 0.6635], ["Si", "2g", 0, 0.5, 0.8339]], "relaxed_in": "r²SCAN", "before_relaxation": {"source": "a calculated one, made by putting other elements into a structure from the Materials Project or the Crystallography Open Database and relaxing it with the learned potential PET-OMat", "space_group": "P-4m2", "cell": {"a": 4.47, "c": 13.637}, "sites": [["Sr", "1a", 0, 0, 0], ["Sr", "2g", 0, 0.5, 0.2501], ["La", "1c", 0.5, 0.5, 0.5], ["Si", "2e", 0, 0, 0.4158], ["Si", "2f", 0.5, 0.5, 0.0852], ["Si", "2g", 0, 0.5, 0.6634], ["Si", "2g", 0, 0.5, 0.8348]]}}, "notes_on_the_results": {"notes": ["No moments survive from a start with parallel spins."]}, "run_times": {"relaxation_and_ground_state": ["The learned potential PET-MAD, first guess at the structure, which DFT may not use (12 atoms): 15 s on 4 vCPUs (AMD EPYC).", "r²SCAN single point, 4 runs (12 atoms): from 9 s (32 k-points, spin-polarised) to 30 s (128 k-points, spin-polarised, light settings) on 4 vCPUs, summing to 63 s.", "r²SCAN relaxation (12 atoms, 144 k-points, 4 steps): 15 s on 16 vCPUs (AMD EPYC).", "r²SCAN relaxation (12 atoms, 324 k-points, 4 steps): 28 s on 4 vCPUs (AMD EPYC 9R45).", "r²SCAN single point with band energies (12 atoms, 243 k-points, bands at 103 k-points): 24 s on 4 vCPUs (AMD EPYC 9R45).", "Together these used 13 vCPU-minutes."]}}